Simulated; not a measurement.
{"formula": "Ti6C3P", "space_group": "P2_1/m", "property": "Bader charges", "method": {"name": "r²SCAN, with Bader's analysis of the density", "program": "our DFT code", "known_error": "In our tests on over 100 crystals, our DFT code's and VASP's mean charges of an element differed by 0.01 e in the median, and by about 0.3 e at most, in perchlorates, where our DFT code's match a calculation with all the electrons."}, "notes": ["Sites are numbered by element in the order of the structure's list, and are given only where an element's atoms differ by 0.05 e or more.", "A Bader charge is not an oxidation state: in a salt it's usually smaller, and in an alloy it also counts how the atoms share the space.", "Our own script averages the atoms' charges, and gives any maximum of the density on a bond between two like atoms of a non-metal or metalloid to those atoms.", "Electrons between the atoms, as in an electride, count as an atom's unless the density has a maximum there."], "caution": "The crystal's structure or ground state is in some doubt; see the notes after the results.", "structure": {"cell": {"a": 9.082, "b": 3.185, "c": 9.249, "beta": 111.62}, "sites": [["Ti", "2e", 0.0388, 0.25, 0.3911], ["Ti", "2e", 0.1145, 0.25, 0.9501], ["Ti", "2e", 0.3773, 0.25, 0.5342], ["Ti", "2e", 0.5738, 0.25, 0.9196], ["Ti", "2e", 0.713, 0.25, 0.2492], ["Ti", "2e", 0.7864, 0.25, 0.7415], ["C", "2e", 0.0444, 0.25, 0.1599], ["C", "2e", 0.3369, 0.25, 0.9131], ["C", "2e", 0.8082, 0.25, 0.511], ["P", "2e", 0.4361, 0.25, 0.2875]], "relaxed_in": "r²SCAN", "starting_structure": "a calculated one from the Alexandria database"}, "values": {"mean_charges_e": {"Ti": 1.38, "C": -2.13, "P": -1.92}, "charges_of_unlike_sites_e": {"Ti1": 1.29, "Ti2": 1.53, "Ti3": 1.33, "Ti4": 1.4, "Ti5": 1.34, "Ti6": 1.39, "C1": -2.08, "C2": -2.13, "C3": -2.16}, "mean_basin_volumes_Å3": {"Ti": 10.2, "C": 14.4, "P": 19.9}}, "ground_state": {"method": "r²SCAN", "program": "our DFT code", "energy_above_hull_meV_per_atom": 103, "magnetic_order": "antiferromagnetic"}, "notes_on_the_results": {"notes": ["The remaining notes are on the crystal's structure and ground state.", "Only some starts reach its moments, and DFT often gives such a metal moments that the real one lacks, so this one's may not be real."]}, "run_times": {"this_property": ["Our DFT code, r²SCAN single point with Bader charges (40 atoms, 216 k-points, spin-polarised): 4.8 min on 16 vCPUs (Intel Xeon)."]}}